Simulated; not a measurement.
{"material": "amorphous Si₅₃Zn₃₈B₉ oxide", "nominal_atomic_percent": {"B": 3.5, "O": 61.17, "Si": 20.58, "Zn": 14.76}, "how_its_cells_were_made": "The learned potential PET-MAD-S 1.6 cooled 6 melts of about 102 atoms (starting temperature 3700 to 4400 K) at 100 to 120 K/ps, with its pressure corrected to DFT's, to 45% of their starting temperature, and then to 300 K in a few ps. VASP, in r²SCAN+rVV10 without spin, then relaxed each glass's atoms and volume at 0 K. Springs kept the hot anions from pairing. So fast a quench leaves more disorder than a real glass has, and the composition may really crystallise or unmix.", "cell": "Number 1 of 6. One cell's values scatter about the glass's.", "atoms_in_the_cell": {"B": 4, "O": 63, "Si": 21, "Zn": 15}, "structure": {"method": "A learned potential's quench, last relaxed in r²SCAN+rVV10 by our DFT code.", "cubic_cell_side_angstrom": 10.924, "positions_angstrom": {"B": [[6.42, 9.75, 10.35], [5.86, 8.81, 6.44], [4.48, 0.33, 10.29], [8.48, 4.85, 8.94]], "O": [[6.54, 9.91, 6.83], [4.98, 6.5, 4.05], [6.13, 10.06, 3.29], [4.48, 8.73, 6.23], [7.67, 2.26, 3.71], [5.85, 4.34, 4.38], [3.57, 9.64, 3.63], [10.84, 2.0, 2.18], [4.69, 1.58, 10.77], [8.31, 8.99, 2.15], [8.34, 5.84, 6.18], [1.02, 6.51, 9.98], [1.95, 7.53, 3.19], [10.23, 7.32, 2.55], [6.12, 9.54, 0.75], [6.53, 7.62, 6.28], [8.32, 6.71, 0.62], [1.77, 0.58, 7.05], [7.46, 9.22, 9.71], [0.85, 9.9, 1.63], [1.11, 4.38, 2.43], [3.27, 4.53, 4.48], [1.28, 3.47, 0.06], [4.89, 0.93, 4.78], [3.35, 3.15, 1.6], [6.99, 3.01, 6.67], [3.15, 2.78, 6.35], [0.3, 6.52, 7.43], [5.54, 10.58, 9.67], [2.72, 8.18, 0.08], [9.57, 5.61, 9.35], [7.82, 1.0, 8.25], [8.68, 7.93, 7.84], [2.9, 8.86, 8.41], [7.59, 0.6, 1.66], [7.29, 5.5, 8.88], [9.57, 2.14, 6.65], [3.61, 6.27, 9.26], [0.08, 6.45, 4.8], [8.63, 3.52, 8.69], [9.58, 0.05, 4.27], [5.86, 5.34, 1.71], [4.8, 5.44, 6.61], [4.17, 0.7, 2.21], [3.28, 10.65, 10.44], [7.77, 5.88, 3.33], [10.04, 8.46, 0.2], [0.91, 9.84, 9.86], [10.86, 1.86, 9.4], [8.36, 3.1, 1.14], [2.76, 5.6, 0.79], [10.03, 3.67, 4.06], [4.19, 0.78, 7.7], [9.96, 10.23, 6.8], [8.81, 8.44, 5.27], [0.75, 4.27, 8.59], [0.26, 9.03, 4.52], [5.89, 2.63, 1.91], [1.2, 4.52, 6.02], [9.87, 0.13, 0.46], [1.46, 2.56, 4.27], [2.51, 2.4, 8.88], [2.47, 6.92, 5.97]], "Si": [[2.17, 4.18, 1.21], [7.43, 2.15, 2.11], [4.69, 10.84, 3.56], [9.18, 7.82, 1.42], [1.07, 6.12, 6.07], [4.61, 5.21, 5.04], [0.43, 7.63, 3.69], [1.11, 2.97, 9.45], [10.88, 9.85, 0.25], [2.47, 9.37, 9.84], [8.24, 2.41, 7.55], [7.07, 10.02, 1.99], [8.16, 7.45, 6.4], [2.25, 3.55, 5.27], [6.2, 5.58, 3.23], [2.6, 6.59, 10.44], [2.89, 1.68, 7.49], [9.87, 9.7, 5.27], [4.49, 2.05, 1.39], [0.19, 5.75, 8.85], [0.36, 3.16, 3.2]], "Zn": [[6.01, 0.56, 7.81], [3.25, 10.07, 6.95], [7.68, 4.98, 1.18], [10.48, 0.13, 2.57], [8.29, 9.89, 7.95], [9.9, 2.03, 0.3], [2.5, 9.05, 2.08], [6.12, 2.36, 4.93], [9.25, 1.95, 4.77], [3.68, 7.03, 7.55], [3.5, 7.91, 4.53], [10.83, 0.86, 7.6], [9.17, 5.31, 4.51], [8.08, 7.31, 9.62], [6.65, 4.99, 7.07]]}}, "density": {"method": "The volume that VASP's r²SCAN+rVV10 gave after the learned potential's quench.", "known_error": "It was 4% from the measured density (root mean square) in 45 oxide glasses and dense films.", "g_per_cm3": 3.34}, "thermal_conductivity": {"method": "Calculated by the harmonic theory of Allen and Feldman, in r²SCAN+rVV10 without spin, by our plane-wave PAW DFT code. That relaxed the cell's atoms again at its volume, to 0.003 eV/Å, and found its force constants by perturbation theory, at 500 eV and Γ. They were interpolated to 4×4×4 wavevectors, with the long-ranged forces of the Born charges. A mode's diffusivity sums its couplings to the others by the heat flux, and we gave that sum's delta function a Gaussian's standard deviation of 1.3 meV, which is four spacings of the lower half of the modes. The modes have Bose–Einstein statistics, and the structure is frozen at every temperature. Anharmonicity, the long free paths of sound waves, any electrons' heat and a film's interfaces are left out.", "known_error": "It usually reads low, and it failed its check on films. For about 55 bulk oxide glasses at room temperature, it gave a median 0.8 of the measured value, and 0.65 to 1.1 for eight in ten. About a quarter of those were measured as diffusivities, which we multiplied by our own heat capacities. For 19 oxide and nitride films the median was 0.8 too, but that range was 0.5 to 1.6, and it predicted the changes between one laboratory's films no better than assuming none. In–Zn and In–Ga–Zn oxides read 0.45 to 0.75, and no oxide of Hf or Zr could be checked. Other temperatures are nearly unchecked, and the cold values can be much lower still, as Si₃N₄'s was at 100 K.", "at_300_k_w_per_m_k": 0.69, "along_x_y_and_z_at_300_k_w_per_m_k": [0.708, 0.719, 0.643], "by_temperature_w_per_m_k": {"100 K": 0.385, "150 K": 0.508, "200 K": 0.59, "250 K": 0.647, "300 K": 0.69, "400 K": 0.748, "500 K": 0.785, "600 K": 0.808}}, "dielectric_response": {"method": "Perturbation theory in r²SCAN+rVV10 by our DFT code, on a shifted 2×2×2 mesh, with the ions' part from the harmonic modes at Γ. One soft mode can dominate that part in a cell.", "known_error": "These weren't themselves checked against measurements. In 356 oxide cells both constants were a median 2% above those of a method in VASP, whose static constant erred by about 25% against measured oxides. That one was 1.6 to 1.8 times too high for five of nine films with much La or Zr, and only 0.4 to 0.6 of the four highest measured constants, those of Nb₂O₅, SrTa₂O₆, LaLuO₃ and a bismuth borate.", "electronic_dielectric_constant": 2.67, "static_dielectric_constant": 6.19, "mean_born_charges_e": {"B": 2.18, "O": -1.7, "Si": 3.17, "Zn": 2.11}}, "run_times": ["r²SCAN+rVV10 relaxation, perturbation theory with a field and Allen–Feldman sums in our DFT code (103 atoms): 463 s on 16 vCPUs (AMD EPYC)."]}